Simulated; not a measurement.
{"formula": "Cs6I2Br3", "space_group": "C2/m", "property": "relaxed structure and formation energy", "method": {"name": "r²SCAN+rVV10", "program": "dft"}, "notes": ["The values with spin–orbit coupling rest on a further run, with no atom moved and the spins started along c. All the others leave it out.", "A label such as Cs1 counts that element's sites, in the structure's order.", "The formation energy is relative to bcc Cs, solid I₂ and solid Br₂.", "Our list of phases has no other structure of this formula, so none was compared.", "Its gap is called direct or indirect in the zone of the magnetic cell, which is twice as large as the crystal's primitive cell and folds its bands.", "r²SCAN+rVV10 can choose the wrong magnetic order, or give one to a crystal that really has none."], "structure": {"cell": {"a": 9.099, "b": 15.746, "c": 9.078, "beta": 109.59}, "sites": [["Cs", "4i", 0.2619, 0, 0.2666], ["Cs", "8j", 0.2491, 0.1633, 0.7362], ["I", "4g", 0, 0.1658, 0], ["Br", "2c", 0, 0, 0.5], ["Br", "4h", 0, 0.3299, 0.5]], "relaxed_in": "r²SCAN+rVV10", "before_relaxation": {"source": "a calculated one from the Alexandria database", "space_group": "C2/m", "cell": {"a": 9.284, "b": 16.08, "c": 9.351, "beta": 109.33}, "sites": [["Cs", "4i", 0.257, 0, 0.2655], ["Cs", "8j", 0.2457, 0.1658, 0.7346], ["I", "4g", 0, 0.1667, 0], ["Br", "2c", 0, 0, 0.5], ["Br", "4h", 0, 0.333, 0.5]]}}, "values": {"formation_energy_eV_per_atom": -1.721, "energy_above_hull_meV_per_atom": 58, "cohesive_energy_eV_per_atom": 2.81, "band_gap_eV": 0.48, "gap_is_direct": false, "least_direct_gap_eV": 0.7, "density_g_per_cm3": 3.5, "volume_Å3_per_atom": 55.7, "magnetic_order": "antiferromagnetic", "kind_of_order_is_decided_in_this_method": true, "net_moment_μB_per_formula_unit": 0.0, "formation_energy_with_spin_orbit_eV_per_atom": -1.715, "band_gap_with_spin_orbit_eV": 0.48, "dimensions_of_bonding": 3, "is_polar": false, "nearest_neighbours_Å": {"Cs–Br": 3.62, "Cs–I": 3.81}, "neighbours": {"Cs1": "3 Br (2 at 3.64 and 1 at 3.68 Å) and 2 I at 3.81 Å [CsBr₃I₂ square pyramid]", "Cs2": "3 Br (2 at 3.62 and 1 at 3.65 Å) and 2 I at 3.81 Å [CsBr₃I₂ square pyramid]", "I": "6 Cs at 3.81 Å", "Br1": "6 Cs (4 at 3.62 and 2 at 3.68 Å)", "Br2": "6 Cs (2 at 3.62, 2 at 3.64 and 2 at 3.65 Å)"}, "lowest_mixture_of_other_formulas": [{"formula": "CsBr", "space_group": "Pm-3m", "share_of_atoms": 0.545, "formation_energy_eV_per_atom": -2.06, "structure_is_from": "the Materials Project"}, {"formula": "CsI", "space_group": "Pm-3m", "share_of_atoms": 0.364, "formation_energy_eV_per_atom": -1.802, "structure_is_from": "the Materials Project"}, {"formula": "Cs", "share_of_atoms": 0.091}], "energy_above_that_mixture_meV_per_atom": 58}, "notes_on_the_results": {"notes": ["DFT reaches this structure both by itself and after a learned potential has taken the relaxation's first steps. No distortion of lower symmetry was looked for, except any that an order of spins or orbitals brings, so the crystal may be unstable against one.", "The hull is built from a list of measured and predicted phases of these elements, in the same method. Most of those were relaxed by a learned potential and then loosely by DFT, which in a few left the potential's cell as it was. Unlike the crystal, the competing phases and elements weren't searched for opposed orders of spins that no one atom holds, which could lower some of them.", "Each spin is spread over several atoms or lies between them. The spin density's absolute value adds up to 0.94 μB per formula unit, and the moments within atomic spheres, without their signs, to 0.10. The state that counts as parallel spins has a net moment of 1.00 μB per formula unit."], "on_the_method": {"known_error": "On compounds with a large volume per atom in our tests, it missed measured formation enthalpies by 0.06 eV per atom and volumes by 1.7% on average. Its competing phases and elements may have used any of our builds. Put on one zero, their energies agreed within 0.13 meV per atom in nine of ten, but about one magnetic run in fifty ended in another state."}}, "run_times": {"relaxation_and_ground_state": ["The learned potential PET-MAD, first guess at the structure, which DFT may not use (11 atoms): 14 s on 4 vCPUs (Intel Xeon).", "r²SCAN+rVV10 single point, 3 runs (11 atoms): from 8 s (36 k-points, light settings) to 29 s (20 k-points, spin-polarised) on 4 vCPUs, summing to 61 s.", "r²SCAN+rVV10 single point, 8 runs (spin-polarised, light settings): from 8 s to 23 s (both of those: 11 atoms, 36 k-points) on 16 vCPUs (Intel Xeon), summing to 2.1 min.", "r²SCAN+rVV10 relaxation, 6 runs (11 atoms): from 16 s (3×3×3 k-mesh, spin-polarised, 4 steps) to 40 s (180 k-points, spin-polarised, 2 steps) on 16 vCPUs (Intel Xeon), summing to 2.9 min.", "r²SCAN+rVV10 single point, 14 runs (spin-polarised, light settings): from 36 s (11 atoms, 24 k-points) to 1.9 min (22 atoms, 12 k-points) on 4 vCPUs (Intel Xeon), summing to 17 min.", "r²SCAN+rVV10 single point, 6 runs (22 atoms, spin-polarised): from 53 s (90 k-points) to 3.3 min (96 k-points) on 16 vCPUs (Intel Xeon), summing to 9.0 min.", "r²SCAN+rVV10 relaxation (22 atoms, 90 k-points, spin-polarised, 2 steps): 94 s on 16 vCPUs (Intel Xeon).", "r²SCAN+rVV10 single point with band energies, 4 runs (22 atoms, spin-polarised): from 58 s (12 k-points, bands at 13 k-points) to 2.6 min (90 k-points, bands at 95 k-points) on 16 vCPUs (Intel Xeon), summing to 7.5 min.", "r²SCAN+rVV10+SOC single point with band energies (22 atoms, 12 k-points, bands at 13 k-points): 12 min on 16 vCPUs (Intel Xeon).", "Together these used 10 vCPU-hours."]}}